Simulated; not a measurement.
{"formula": "TlPdGaF6", "space_group": "P312", "property": "Bader charges", "method": {"name": "r²SCAN, with Bader's analysis of the density", "program": "our DFT code", "known_error": "In our tests on over 100 crystals, our DFT code's and VASP's mean charges of an element differed by 0.01 e in the median, and by about 0.3 e at most, in perchlorates, where our DFT code's match a calculation with all the electrons."}, "notes": ["A Bader charge is not an oxidation state: in a salt it's usually smaller, and in an alloy it also counts how the atoms share the space.", "Our own script averages the atoms' charges, and gives any maximum of the density on a bond between two like atoms of a non-metal or metalloid to those atoms.", "The values leave out spin–orbit coupling.", "The remaining notes are on the crystal's structure and ground state.", "r²SCAN can choose the wrong magnetic order, or give one to a crystal that really has none."], "caution": "The crystal's structure or ground state is in some doubt; see the notes after the results.", "structure": {"cell": {"a": 5.483, "c": 5.925}, "sites": [["Tl", "1a", 0, 0, 0], ["Pd", "1d", "1/3", "2/3", 0.5], ["Ga", "1f", "2/3", "1/3", 0.5], ["F", "6l", 0.3895, 0.0382, 0.6814]], "relaxed_in": "r²SCAN", "starting_structure": "a calculated one from the Alexandria database"}, "values": {"mean_charges_e": {"Tl": 0.94, "Pd": 1.31, "Ga": 2.18, "F": -0.74}, "mean_basin_volumes_Å3": {"Tl": 32.0, "Pd": 15.8, "Ga": 6.5, "F": 15.3}}, "ground_state": {"method": "r²SCAN", "program": "our DFT code", "energy_above_hull_meV_per_atom": 35, "magnetic_order": "antiferromagnetic"}, "notes_on_the_results": {"notes": ["The basins leave out 5% of the cell, where the density is under 0.001 electrons per bohr³.", "The remaining notes are on the crystal's structure and ground state.", "Without a U, the gap in r²SCAN of a compound with moments on an open d shell can be several times too narrow."]}, "run_times": {"this_property": ["Our DFT code, r²SCAN single point with Bader charges (18 atoms, 192 k-points, spin-polarised): 41 s on 16 vCPUs (Intel Xeon)."]}}